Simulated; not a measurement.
{"formula": "Sr2NdTaO6", "space_group": "P2_1/c", "property": "point defect", "of": {"defect": "Nd on Sr's site"}, "method": {"name": "r²SCAN supercell at one k-point, searched from several starting structures in PBEsol, corrected for its size, and set against HSE06's band edges, with the 4f electrons of Nd held in the core, as many as Nd³⁺ has", "program": "VASP 6.6.1, with our DFT code for the band edges and the permittivity, and pydefect 0.10.1 for the correction", "known_error": "This sort of defect wasn't checked systematically, but donors' levels deeper than 0.1 eV were 0.4 eV from measured ones on average, and anion vacancies' 0.6 eV; any level at which the 4f shell of Nd gains or loses an electron is missing, and so is any charge that needs one; formation energies were 0.5 eV off for Schottky and Frenkel pairs, nearly all in halides, and a like calculation of neutral oxygen vacancies was 0.8 eV off."}, "notes": ["Charges from +1 to −1 were calculated, in a supercell of 80 atoms whose images lie 11.7 Å apart. There, at one mean-value k-point, away from Γ, VASP relaxed ten defect structures with PBEsol, and then, with r²SCAN, the best at each charge that the defect held. A relaxation stops, often at its first step in the second functional, once it is predicted to gain under 4 meV more in the first or 8 meV in the second, and that gain is counted. One that runs out of steps may have up to 50 meV left. The size correction (after Kumagai and Oba) uses a static permittivity of 27 to 36 by axis.", "Only the nearest neighbours are listed, so longer bonds may be left out. In such a compound of Ta, HSE06's gap may be too wide as well as too narrow, and the levels' depths err with it. The edges' error also passes into the formation energies of charged states, and of those with a shallow or localised carrier.", "The remaining notes are on the crystal's structure and ground state.", "Nd is calculated as trivalent, with its 4f electrons held in the core, so their moment and levels are left out. Its PAW file is pslibrary's, regenerated with an added f projector that was set by agreement with VASP.", "The gap in r²SCAN is usually too narrow, but the 4f levels that are left out, above all Pr's and Tb's, can really lie inside a wide gap, and make the real one narrower still.", "The ground state's values with spin–orbit coupling are our DFT code's without it, plus the changes that VASP finds in r²SCAN, since our DFT code can't add it with our PAW files that hold 4f electrons in the core."], "caution": "Some of these results are doubtful; see the notes after them.", "values": {"host_band_gap_eV": 5.27, "stable_charges": [1, 0], "further_charges_may_be_stable": true, "transition_levels": [{"charges": "+1/0", "above_valence_band_eV": 4.91, "below_conduction_band_eV": 0.36, "kind": "electron localised at the defect"}], "formation_energy_with_fermi_level_at_valence_band_top_eV": {"+1": -3.83, "0": 1.08}, "formation_energy_with_fermi_level_in_mid_gap_eV": -1.2, "growth_for_these_energies": {"favours_the_defect": "most", "chemical_potentials_from_elements_at_0_K_eV": {"Nd": -1.63, "Sr": -1.2}, "in_equilibrium_with": ["elemental Ta", "solid Nd₂O₃ from the Materials Project", "solid Nd₃TaO₇"]}, "opposite_growth": {"chemical_potentials_from_elements_at_0_K_eV": {"Nd": -7.4, "Sr": -4.85}, "in_equilibrium_with": ["O₂ gas at 1000 K and 1 bar", "solid Sr₆Ta₂O₁₁ (structure by analogy)"], "adds_to_formation_energy_eV": 2.12}, "unpaired_electrons_outside_4f_shells": {"+1": 0, "0": 1}, "capture_of_a_carrier": {"charge_before": 0, "captures": "hole", "zero_phonon_line_eV": 4.91, "relaxation_energy_eV": 0.86, "mean_phonon_energy_meV": 78, "huang_rhys_factor": 11.1, "classical_barrier_to_nonradiative_capture_eV": 4.73, "emission_peak_if_radiative_eV": 4.05, "emission_width_at_300_K_eV": 0.64}}, "structure": {"cell": {"a": 5.871, "b": 6.015, "c": 10.203, "beta": 124.82}, "sites": [["Sr", "4e", 0.2604, 0.0443, 0.7487], ["Nd", "2a", 0, 0, 0], ["Ta", "2d", 0.5, 0, 0.5], ["O", "4e", 0.1772, 0.0352, 0.2722], ["O", "4e", 0.2735, 0.6863, 0.0469], ["O", "4e", 0.3732, 0.2729, 0.555]], "relaxed_in": "r²SCAN", "starting_structure": "a measured one from the Crystallography Open Database"}, "ground_state": {"method": "r²SCAN", "program": "our DFT code", "energy_above_hull_meV_per_atom": 0, "magnetic_order_without_4f_moments": "none"}, "notes_on_the_results": {"notes": ["Aligned by the mean electrostatic potential, HSE06's valence-band top lies 0.75 eV below r²SCAN's, and its conduction-band bottom 0.28 eV above r²SCAN's, whose gap is 4.25 eV with the supercell's settings. These values leave out spin–orbit coupling, which narrows the ground state's gap by 0.06 eV. The 4f electrons of Nd are held in the core, so any band edge, level or trapping that they would bring is left out. Unless it is said below, a deep level stays put while those edges move, so its depth changes by that edge's shift.", "At the level (+1/0) the electron is localised on a single Ta (one with 6 O neighbours). Its energy is taken from the orbital that it fills, in the distorted cell with that orbital empty, since r²SCAN would spread it out, and moves with the conduction-band bottom from r²SCAN to HSE06. It isn't known whether the defect can turn negative, since no starting structure put a second electron into the first one's distortion.", "At a charge of +1, it has 8 O at 2.38 to 2.93 Å, where Sr had 8 O at 2.50 to 3.01 Å. At a charge of 0 the defect has the localised electron. 69% of its orbital is on one Ta. The Ta's 6 bonds to O, of 1.98 to 2.04 Å, lengthen by between 0.03 and 0.06 Å.", "At a charge of 0 the defect can capture a hole from the valence-band top, which frees 4.91 eV. The atoms then move, by 1.9 amu^½ Å in mass-weighted distance, and give 0.86 eV to phonons, so the emission peaks at 4.05 eV. Of that relaxation, 0.37 eV is the correction for the cell's size, mostly for the ions' polarisation beyond it. The motion and its forces are only those within the cell. By the forces that set off that motion, the phonons' mean energy is 78 meV, and so the Huang–Rhys factor is 11. That makes the band 0.61 eV wide at half its height in the cold, and 0.64 eV at 300 K. The two states' parabolas cross 4.7 eV up, which is the classical barrier to capture without light. Any error in HSE06's gap passes into these energies. Stiff modes rule the phonons' mean energy, so the Huang–Rhys factor is a lower bound. This isn't the light of a transition within Nd's own d or f shells, which wasn't calculated. The hole is taken from its band's edge, though by this method it first traps itself in this crystal, by 0.74 eV, which would lower the zero-phonon line by as much. In our tests in GaN, this method's emission peaks were 0.15 to 0.9 eV too low.", "At a charge of −1 the extra electrons spread widely from each of the search's usual starting structures that settled in PBEsol, whose conduction band lies too low. So four distorted starting structures were relaxed again at a k-point where that band lies 0.18 eV higher. None gave a settled structure with those electrons localised in the gap. A DX centre isn't ruled out.", "O₂ is taken as no richer than at 1000 K and 1 bar, and all else is at 0 K. With the Fermi level less than 3.83 eV above the valence-band top its energy is below zero, so it would form until it had pushed the Fermi level back."]}, "run_times": {"this_property": ["Our DFT code, r²SCAN single point (20 atoms, 36 k-points): 9 s on 4 vCPUs (Intel Xeon 6975P-C).", "Our DFT code, HSE06 single point with band energies (20 atoms, 24 k-points, bands at 4 k-points): 97 s on 16 vCPUs (AMD EPYC).", "Our DFT code, r²SCAN single point with band energies (20 atoms, 64 k-points, bands at 4 k-points): 29 s on 4 vCPUs (AMD EPYC).", "Our DFT code, r²SCAN DFPT Γ-point phonons, permittivity and Born charges with their ground state (20 atoms, 36 k-points, 144-point k-mesh for the field's response in a reduced basis): 9.6 min on 16 vCPUs (AMD EPYC).", "pydefect, finite-size charge corrections, 15 runs: 2 to 3 s each on 4 vCPUs (AMD EPYC), summing to 34 s.", "Its runs, timed or not, include those on the perfect crystal, and any on an element, but not those behind its hull of competing phases."]}}